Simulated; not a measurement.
{"formula": "CsEuCl3", "space_group": "Pm-3m", "property": "electric field gradients and quadrupole couplings", "method": {"name": "r²SCAN+rVV10", "program": "dft", "known_error": "In our tests on 74 crystals, none a known magnet or with a U, 83 quadrupole couplings lay typically 10% from the measured ones, but small ones can be far off, and in four salts with nearly degenerate d orbitals Fe's Mössbauer splittings were mostly 1.6 to 3 times too large."}, "notes": ["The gradients are for atoms at rest. Vzz is the tensor's principal value of largest size. A coupling is the size of eQVzz/h, for the isotope's tabulated quadrupole moment Q (Stone, IAEA, INDC(NDS)-0833, 2021).", "Spin–orbit coupling is left out, which can move the gradients at and beside Eu. In our tests it moved some heavy elements' by next to nothing, and Bi's in Bi₂Se₃ by over half.", "The gradients are those of the magnetic state, whose order, uneven filling of the orbitals or slight distortion can give a site a gradient or an asymmetry that the structure's symmetry forbids. Where it makes a site's atoms differ, the largest is given. An NQR line leaves out the hyperfine field of that order, which would split it.", "The remaining notes are on the crystal's structure and ground state.", "A real form can lie above another if it is made at high pressure or temperature. DFT can also misrank two forms, as r²SCAN puts rutile above anatase, and hcp Co above bcc.", "r²SCAN can make the volume of a compound of divalent Eu 5% too small.", "r²SCAN puts europium's filled 4f states too high, so the real gap may be much wider than r²SCAN's.", "r²SCAN+rVV10 can choose the wrong magnetic order, or give one to a crystal that really has none."], "caution": "The crystal's structure or ground state is in some doubt; see the notes after the results.", "values": {"sites": {"Cs": {"Vzz_1e21_V_per_m2": 0.0}, "Eu": {"Vzz_1e21_V_per_m2": 0.0}, "Cl": {"Vzz_1e21_V_per_m2": 1.33, "asymmetry": 0.0, "Vzz_axis": "along ⟨100⟩ (towards a neighbouring Eu)", "isotope": "35Cl", "quadrupole_coupling_size_MHz": 2.62, "highest_NQR_line_MHz": 1.31}}}, "structure": {"cell": {"a": 5.58}, "sites": [["Cs", "1a", 0, 0, 0], ["Eu", "1b", 0.5, 0.5, 0.5], ["Cl", "3c", 0, 0.5, 0.5]], "relaxed_in": "r²SCAN+rVV10", "starting_structure": "a calculated one from the Materials Project"}, "ground_state": {"method": "r²SCAN+rVV10", "program": "dft", "energy_above_hull_meV_per_atom": 17, "magnetic_order": "ferromagnetic"}, "notes_on_the_results": {"notes": ["Among the atoms of Cl, Vzz lies along 3 different directions.", "By Löwdin's projections, Cl's p orbital along the axis of Vzz holds 1.79 electrons, and the two across it 1.84 each on average. These counts move charge from anions to cations, so they compare only between sites with like neighbours, and to about 0.03 electron. In our tests an imbalance of under 0.2 electron followed the gradient poorly.", "The remaining notes are on the crystal's structure and ground state.", "Another structure of this formula, one from the Materials Project in space group Pnma, lies 13 meV per atom below the crystal."]}, "run_times": {"this_property": ["r²SCAN+rVV10 single point with electric field gradients (5 atoms, 256 k-points, spin-polarised): 22 s on 4 vCPUs (AMD EPYC).", "r²SCAN+rVV10 single point (5 atoms, 256 k-points, spin-polarised): 28 s on 4 vCPUs (AMD EPYC).", "Together these used 3.3 vCPU-minutes."]}}